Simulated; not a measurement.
{"formula": "Ti3Cu2Ga", "space_group": "P4/mmm", "property": "electric field gradients and quadrupole couplings", "method": {"name": "r²SCAN", "program": "dft", "known_error": "In our tests on 74 crystals, none a known magnet or with a U, 83 quadrupole couplings lay typically 10% from the measured ones, but small ones can be far off, and in four salts with nearly degenerate d orbitals Fe's Mössbauer splittings were mostly 1.6 to 3 times too large."}, "notes": ["The gradients are for atoms at rest. Vzz is the tensor's principal value of largest size. A coupling is the size of eQVzz/h, for the isotope's tabulated quadrupole moment Q (Stone, IAEA, INDC(NDS)-0833, 2021). A site's number counts its element's sites in the structure's order.", "The gradients are those of the magnetic state, whose order, uneven filling of the orbitals or slight distortion can give a site a gradient or an asymmetry that the structure's symmetry forbids. Where it makes a site's atoms differ, the largest is given. An NQR line leaves out the hyperfine field of that order, which would split it.", "The remaining notes are on the crystal's structure and ground state.", "r²SCAN can give a metal moments that are too large, or that the real one lacks, and can choose the wrong order."], "caution": "Some of these results are doubtful; see the notes after them.", "values": {"sites": {"Ti1": {"Vzz_1e21_V_per_m2": 2.03, "asymmetry": 0.0, "isotope": "49Ti", "quadrupole_coupling_size_MHz": 12.1, "highest_NQR_line_MHz": 2.6}, "Ti2": {"Vzz_1e21_V_per_m2": 1.19, "asymmetry": 0.0, "isotope": "49Ti", "quadrupole_coupling_size_MHz": 7.1, "highest_NQR_line_MHz": 1.52}, "Cu": {"Vzz_1e21_V_per_m2": -2.97, "asymmetry": 0.0, "Vzz_axis": "along c", "isotope": "63Cu", "quadrupole_coupling_size_MHz": 15.8, "highest_NQR_line_MHz": 7.91}, "Ga": {"Vzz_1e21_V_per_m2": -8.4, "asymmetry": 0.0, "isotope": "69Ga", "quadrupole_coupling_size_MHz": 34.7, "highest_NQR_line_MHz": 17.4}}}, "structure": {"cell": {"a": 2.793, "c": 11.297}, "sites": [["Ti", "1a", 0, 0, 0], ["Ti", "2g", 0, 0, 0.3245], ["Cu", "2h", 0.5, 0.5, 0.162], ["Ga", "1d", 0.5, 0.5, 0.5]], "relaxed_in": "r²SCAN", "starting_structure": "a calculated one from the Alexandria database"}, "ground_state": {"method": "r²SCAN", "program": "dft", "energy_above_hull_meV_per_atom": 72, "magnetic_order": "antiferromagnetic", "kind_of_order_is_decided_in_this_method": false}, "notes_on_the_results": {"notes": ["By Löwdin's projections, Cu's d orbitals hold 9.65 electrons, and dxy + dx²−y² − (dxz + dyz)/2 − dz² is +0.02, with z along the axis of Vzz. These counts move charge from anions to cations, so they compare only between sites with like neighbours, and to about 0.03 electron. A positive imbalance makes Vzz more positive, but uneven p orbitals, which aren't counted, often outweigh it.", "At Ti1, Ti2 and Ga, a coarser mesh of k-points may change the gradient by up to a quarter, or by 0.04 × 10²¹ V/m² where it is small.", "The remaining notes are on the crystal's structure and ground state.", "The magnetic order is undecided, since the lowest states are too close to rank with confidence."]}, "run_times": {"this_property": ["r²SCAN single point with electric field gradients, 2 runs (12 atoms, spin-polarised): 35 s (676 k-points) and 49 s (1,024 k-points) on 16 vCPUs (AMD EPYC).", "r²SCAN single point (12 atoms, 648 k-points, spin-polarised): 56 s on 16 vCPUs (Intel Xeon).", "Together these used 37 vCPU-minutes."]}}